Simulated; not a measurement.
{"what": "The least recoil energy that knocks H off a surface, as in sputtering and in the ion step of plasma atomic layer etching", "surface": "bare Cu(111), then modified (added H: 3 in the cell, or 4.6 per nm²)", "kick": "It's given to the H atom, along the outward normal.", "series": "Other records change the material, its ending, the modifier, its coverage, the kicked atoms or the angle.", "method": "Born–Oppenheimer molecular dynamics in plane-wave PAW DFT, with r²SCAN in VASP, a cutoff of 400 eV and no dipole correction. It has a shifted 2×2 mesh, Gaussian smearing of 0.2 eV, whose free energy it follows, and the PAW files Cu and H.", "search": "The kicked atoms are given one common velocity, and the rest start still, at 0 K. Velocity Verlet moves them on VASP's forces, with no thermostat and a time step that keeps each move under about 0.1 Å. As bonds stretch, the electrons are solved again from spin-polarised starts, and a lower state is taken. A trial near the threshold then goes back to about where that state became the lower. The energy that it still gains is added to the outward motion of the kicked atoms and their ligands. A trial ends once the leading atom has turned back, or has come clear, with whatever it carries, by 2.5 Å more than the covalent radii's sum and at least 4 Å, or by 0.8 Å less once it's over the whole slab and pulled by under 0.2 eV/Å. One that does neither in 1.6 ps or 700 steps, or that nears the slab's next image, counts as not leaving. One that is clear counts as leaving if it has energy to spare. That is its kinetic energy along the normal, less the binding that remains and the numerical drift of the total energy, of which a hot molecule, or one with atoms that weren't kicked, is charged only its rise's share. The binding comes from the slab and the fragment calculated apart, each neutral and as it stands. Kicks are tried until one that takes it off and one that doesn't lie within 6%. That assumes that a stronger kick never does less, which can fail where the atom runs into others or can take them with it. Where that seemed likely, a weaker kick was tried too.", "limits": "This is one site and one direction, and counts only the first flight. What leaves is taken to be neutral, and the electrons stay in their lowest state that was found. Their total spin is free to change, which a real flight may be too quick for, and would then cost more. There are no vibrations, which would spread the threshold, and no spin–orbit coupling, which would lower it for a heavy open-shell atom. It isn't the ion energy at which sputtering begins, since an ion passes on only part of its energy, and that has to be turned outwards.", "check_against_measurements": "Three thresholds in r²SCAN were checked against electron-beam damage. A threshold's largest part is the energy to free an atom, which was checked by 24 elements' cohesive energies, without zero-point or spin–orbit terms. In r²SCAN those are a mean of 0.36 eV (6%) off, and the differences between elements 0.51 eV (25%), of which 94% have the right sign. The three thresholds meet the marks that were set beforehand, but those differences miss theirs, of 20%, so a comparison between elemental solids is rough. Its bonds to other elements weren't checked.", "slab": "Cu₆₀H₃, over 66 Å². The slab was cut from the bulk crystal, with 5 atomic layers. The lowest 2 are held at the bulk's places. The modified layer is the lowest, in r²SCAN+rVV10 in our DFT code, of those that learned potentials proposed after 8,554 trial structures. A plasma leaves a layer that is less ordered, and often thicker. Its lattice is r²SCAN+rVV10's, from our DFT code. Its free atoms were relaxed in r²SCAN in VASP, to a largest force of 0.03 eV/Å.", "threshold_in_r²SCAN": {"eV": 2.72, "between_eV": [2.637, 2.782], "found": "where the spare energy vanishes, by interpolation", "the_H_leaves_just_above_it_as": "H", "ratio_to_the_frozen_removal_energy": 1.0}, "the_kicked_atoms": {"about": "In r²SCAN, before the kick. Bonds are judged by distance, up to 1.25 times the covalent radii's sum, but none is counted between a compound's cations, and only one for an H on a non-metal. Bader's charges scatter by about 0.1 e between like atoms.", "kicked_mass_Da": 1.0, "depth_of_the_H_under_the_highest_atom_Å": 0.0, "bonds_to_the_rest_Å": {"H–Cu": [1.72, 1.72, 1.74]}, "Bader_charges_e": {"the_kicked_H": -0.27, "mean_of_the_atoms_that_hold_it": {"Cu": 0.14}}}, "frozen_removal_energy": {"about": "The energy to take the kicked atoms far away with every atom frozen, theirs and the slab's, as single points on the r²SCAN structure. The slab and the free atoms are each neutral, and each the lowest that a few starting spins led to. The other methods start from r²SCAN's electronic states, and only rVV10 has long-range dispersion. Nothing relaxes, so it's more than a desorption energy.", "eV": {"r²SCAN": 2.7, "r²SCAN+rVV10": 2.74, "PBEsol": 2.78, "RPBE": 2.37}, "the_methods": "agree that it costs energy", "spread_eV": 0.41, "spread_%_of_r²SCAN's": 15.3, "moments_in_r²SCAN_μB": {"free H": 1, "the slab that is left": 0.0}}, "trials_in_r²SCAN": [{"kick_eV": 2.637, "outcome": "H comes clear, but would fall back", "after_fs": 31, "steps_calculated": 34, "highest_rise_Å": 2.3, "kinetic_energy_along_the_normal_eV": 0.0, "binding_that_remains_eV": 0.1, "spare_eV": -0.08, "gained_by_changes_of_spin_state_eV": 0.02, "drift_of_the_total_energy_%_of_the_kick": -0.7}, {"kick_eV": 2.782, "outcome": "H leaves", "after_fs": 21, "steps_calculated": 32, "highest_rise_Å": 2.36, "kinetic_energy_along_the_normal_eV": 0.14, "binding_that_remains_eV": 0.09, "spare_eV": 0.07, "gained_by_changes_of_spin_state_eV": 0.02, "drift_of_the_total_energy_%_of_the_kick": -0.6}, {"kick_eV": 4.083, "outcome": "H leaves", "after_fs": 11, "steps_calculated": 26, "highest_rise_Å": 2.32, "kinetic_energy_along_the_normal_eV": 1.46, "binding_that_remains_eV": 0.1, "spare_eV": 1.37, "gained_by_changes_of_spin_state_eV": 0.01, "drift_of_the_total_energy_%_of_the_kick": -0.4}], "the_slowest_flight_that_left": {"about": "In r²SCAN, after the kick of 2.782 eV. The rise, the kinetic energy and the pull are along the normal, for the centre of mass of the kicked atoms with any ligands that hung on them, less any that have broken away. Their moment is that within the PAW spheres, which hold only part of it.", "columns": ["fs", "rise_Å", "kinetic_energy_eV", "the_cell's_potential_energy_eV", "pull_back_eV_per_Å", "moment_μB"], "rows": [[2.41, 0.54, 2.25, 0.53, 1.71, 0.0], [5.31, 1.06, 1.25, 1.53, 1.91, 0.0], [9.61, 1.58, 0.47, 2.29, 0.84, 0.28], [15.12, 2.01, 0.23, 2.53, 0.36, 0.34]], "hardest_pull_eV_per_Å": 1.97, "at_a_rise_of_Å": 0.89, "as_H_comes_clear": {"angle_from_the_normal_deg": 1, "kinetic_energy_of_its_sideways_motion_eV": 0.0, "kinetic_energy_of_the_slab_eV": 0.01, "largest_move_of_an_atom_of_the_slab_Å": 0.03}}, "least_energy_of_a_particle_that_could_give_the_kick": {"about": "By the kinematics of one elastic head-on collision, from the r²SCAN threshold. They hold only for one direct hit from behind the atom, as by an electron that has crossed a thin foil, and aren't thresholds for a plasma's ions.", "an_ion_eV": {"He": 4.22, "Ne": 15.0, "Ar": 28.3, "Kr": 57.8, "Xe": 89.8}, "an_electron_keV": 1.25}, "tests_of_the_method": {"The frozen removal energy in r²SCAN on a shifted 4×4 mesh": {"eV": 2.71, "difference_eV": 0.01, "difference_%": 0.4}}, "structure": {"about": "In Å, with atoms counted from 0.", "cell": [[8.721, 0.0, 0.0], [-4.36, 7.553, 0.0], [0.0, 0.0, 23.2]], "symbols": ["Cu", "Cu", "Cu", "Cu", "Cu", "Cu", "Cu", "Cu", "Cu", "Cu", "Cu", "Cu", "Cu", "Cu", "Cu", "Cu", "Cu", "Cu", "Cu", "Cu", "Cu", "Cu", "Cu", "Cu", "Cu", "Cu", "Cu", "Cu", "Cu", "Cu", "Cu", "Cu", "Cu", "Cu", "Cu", "Cu", "Cu", "Cu", "Cu", "Cu", "Cu", "Cu", "Cu", "Cu", "Cu", "Cu", "Cu", "Cu", "Cu", "Cu", "Cu", "Cu", "Cu", "Cu", "Cu", "Cu", "Cu", "Cu", "Cu", "Cu", "H", "H", "H"], "positions": [[-1.454, 2.518, 2.0], [-1.454, 5.035, 2.0], [-3.634, 6.294, 2.0], [0.727, 1.259, 2.0], [0.727, 3.776, 2.0], [2.907, 0.0, 2.0], [2.907, 2.518, 2.0], [2.907, 5.035, 2.0], [0.727, 6.294, 2.0], [5.087, 1.259, 2.0], [5.087, 3.776, 2.0], [7.267, 0.0, 2.0], [-0.727, 1.259, 4.056], [-0.727, 3.776, 4.056], [-2.907, 5.035, 4.056], [1.454, 0.0, 4.056], [1.454, 2.518, 4.056], [-0.727, 6.294, 4.056], [3.634, 1.259, 4.056], [3.634, 3.776, 4.056], [1.454, 5.035, 4.056], [5.814, 0.0, 4.056], [5.814, 2.518, 4.056], [3.634, 6.294, 4.056], [0.0, -0.001, 6.12], [0.001, 2.518, 6.12], [-2.183, 3.771, 6.114], [-2.185, 6.294, 6.104], [2.178, 1.255, 6.117], [0.004, 5.031, 6.108], [4.361, -0.002, 6.117], [4.359, 2.516, 6.114], [2.18, 3.771, 6.139], [2.175, 6.288, 6.108], [6.538, 1.26, 6.105], [4.358, 5.031, 6.116], [-3.636, 6.29, 8.206], [0.72, 1.255, 8.198], [-1.453, 2.515, 8.2], [-1.444, 5.047, 8.147], [2.906, -0.014, 8.191], [0.722, 3.778, 8.198], [0.724, 6.294, 8.21], [5.093, 1.255, 8.192], [2.915, 2.499, 8.2], [2.908, 5.043, 8.196], [7.244, -0.001, 8.155], [5.093, 3.776, 8.195], [-2.902, 5.039, 10.253], [1.445, 0.01, 10.223], [-0.742, 1.254, 10.26], [-0.731, 3.777, 10.259], [-0.723, 6.285, 10.347], [1.45, 2.507, 10.23], [1.474, 4.993, 10.228], [5.812, -0.011, 10.35], [3.633, 1.251, 10.27], [3.638, 3.77, 10.227], [3.628, 6.295, 10.254], [5.805, 2.523, 10.224], [-1.483, 4.996, 11.224], [-0.014, 7.587, 11.256], [2.936, 7.532, 11.224]], "held_atoms": [0, 1, 2, 3, 4, 5, 6, 7, 8, 9, 10, 11, 12, 13, 14, 15, 16, 17, 18, 19, 20, 21, 22, 23], "kicked_atoms": [61], "direction_of_the_kick": [0, 0, 1], "moves_of_over_0.2_Å_by_the_end_of_the_trial_at_2.782_eV": {"H 61": [0.02, 0.0, 2.36]}}, "run_times": ["r²SCAN relaxation in VASP, 2 runs (63 atoms): 1,901 to 3,633 s each on 32 vCPUs (AMD EPYC).", "single point in VASP (r²SCAN), 7 runs (62 to 63 atoms): 167 to 1,386 s each on 32 vCPUs (AMD EPYC).", "single points of a free atom or molecule in VASP, in several spin states (r²SCAN) (1 atoms): 19 s on 16 vCPUs (Intel Xeon).", "a leg of a r²SCAN trajectory in VASP, 3 runs (63 atoms): 3,361 to 4,410 s each on 32 vCPUs (AMD EPYC, Intel Xeon).", "single points in VASP (r²SCAN, r²SCAN+rVV10, PBEsol, RPBE), 2 runs (62 to 63 atoms): 357 to 363 s each on 32 vCPUs (AMD EPYC, Intel Xeon).", "single points of a free atom or molecule in VASP, in several spin states (r²SCAN, r²SCAN+rVV10, PBEsol, RPBE) (1 atoms): 44 s on 16 vCPUs (Intel Xeon).", "r²SCAN single point in VASP, with Bader's charges by critic2 (63 atoms): 386 s on 32 vCPUs (AMD EPYC)."]}